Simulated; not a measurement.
{"material": "amorphous Fe₆₈Nb₁₆Si₁₆", "nominal_atomic_percent": {"Fe": 68.0, "Nb": 16.0, "Si": 16.0}, "how_its_cells_were_made": "The learned potential PET-OMat-S 1.0 cooled 4 melts of about 100 atoms (starting temperature 1700 to 2200 K) at 18 to 24 K/ps, with its pressure corrected to DFT's, to 45% of their starting temperature, and then to 300 K in a few ps. VASP, in r²SCAN at one k-point, with collinear spin from a ferromagnetic start, then relaxed each glass's atoms and volume at 0 K. So fast a quench leaves more disorder than a real glass has, and the composition may really crystallise or unmix.", "cell": "Number 3 of 4. One cell's values scatter about the glass's.", "atoms_in_the_cell": {"Fe": 68, "Nb": 16, "Si": 16}, "structure": {"method": "A learned potential's quench, relaxed in r²SCAN by VASP.", "cubic_cell_side_angstrom": 10.873, "positions_angstrom": {"Fe": [[3.7, 3.22, 8.54], [8.26, 10.25, 10.11], [3.54, 0.16, 3.93], [7.29, 10.25, 5.09], [1.55, 4.2, 7.3], [4.9, 4.4, 2.16], [8.82, 1.38, 5.99], [3.68, 7.78, 0.06], [1.73, 10.64, 2.49], [9.86, 3.38, 10.48], [1.71, 10.59, 10.81], [0.89, 1.94, 9.0], [0.8, 6.51, 8.27], [6.46, 9.28, 2.4], [1.57, 8.54, 9.6], [10.74, 1.68, 4.39], [6.23, 2.36, 8.99], [2.53, 6.51, 2.04], [2.19, 6.45, 5.97], [9.35, 7.03, 7.85], [2.62, 3.93, 2.49], [5.17, 9.28, 4.39], [10.03, 8.2, 9.73], [8.38, 1.02, 3.63], [4.07, 9.79, 1.53], [4.11, 9.46, 9.34], [5.64, 9.32, 6.92], [3.73, 5.39, 0.24], [7.61, 8.0, 9.42], [8.17, 10.71, 1.53], [0.8, 5.81, 3.47], [10.71, 10.42, 9.13], [3.64, 1.55, 1.82], [3.49, 5.57, 4.03], [6.77, 2.2, 4.92], [5.38, 7.22, 8.93], [9.98, 0.87, 0.07], [9.8, 10.27, 5.11], [5.73, 5.04, 7.42], [7.72, 3.45, 6.85], [4.7, 7.07, 5.95], [8.71, 9.03, 3.25], [8.16, 5.67, 6.05], [10.81, 7.09, 1.3], [6.91, 7.58, 4.47], [0.11, 0.63, 6.94], [9.4, 4.94, 1.8], [3.7, 4.49, 6.17], [1.29, 10.64, 4.87], [6.82, 0.91, 7.11], [8.99, 8.03, 5.58], [6.06, 6.25, 0.31], [3.37, 9.9, 6.13], [10.57, 2.97, 6.45], [5.45, 2.65, 0.61], [4.29, 2.81, 4.21], [10.08, 4.42, 8.24], [4.37, 0.65, 7.79], [1.3, 4.26, 9.64], [0.8, 4.73, 1.02], [1.68, 3.97, 4.88], [5.22, 2.74, 6.68], [5.89, 0.22, 0.37], [10.5, 9.49, 0.84], [7.48, 4.21, 0.43], [3.06, 8.15, 7.61], [7.08, 3.1, 2.58], [9.37, 2.41, 1.92]], "Nb": [[0.25, 8.41, 3.69], [5.84, 0.76, 2.9], [7.74, 5.33, 8.93], [10.66, 5.89, 5.87], [8.58, 9.74, 7.56], [6.04, 4.8, 4.78], [2.82, 8.34, 4.1], [8.26, 7.58, 1.03], [8.94, 3.79, 4.36], [0.57, 8.75, 6.79], [2.54, 1.84, 6.31], [3.32, 5.84, 8.43], [1.05, 1.98, 1.11], [5.1, 7.18, 2.52], [8.99, 1.84, 8.61], [3.7, 1.0, 10.1]], "Si": [[10.01, 5.8, 10.29], [5.09, 0.61, 5.53], [7.72, 1.81, 0.2], [7.0, 7.36, 7.1], [5.93, 8.71, 0.13], [2.1, 10.59, 8.2], [3.03, 3.28, 0.15], [10.29, 0.07, 2.67], [2.09, 1.9, 3.64], [6.21, 10.54, 8.97], [5.4, 4.51, 9.74], [9.22, 6.54, 3.63], [1.69, 6.45, 10.54], [1.85, 8.63, 1.39], [7.17, 5.53, 2.51], [0.27, 3.59, 3.0]]}}, "density": {"method": "The volume that VASP's r²SCAN gave after the learned potential's quench.", "known_error": "Against 31 measured amorphous metals it was 3% high on average, and its root-mean-square error in a change was 9%.", "g_per_cm3": 7.41}}